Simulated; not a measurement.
{"formula": "K4Eu2UGe4O16", "space_group": "P-1", "property": "refractive index and optical absorption", "method": {"name": "r²SCAN by independent particles, moved to HSE06's gap, without excitons, local fields, phonons or spin–orbit coupling", "program": "dft", "known_error": "We have no test on magnets, and in our tests on 54 other crystals with direct gaps over 1.2 eV, it missed the refractive index measured below the gap by 3% on average."}, "notes": ["Spin–orbit coupling, which is left out, splits a partly filled f shell, and may change the gap and this spectrum markedly.", "The onsets share the error of HSE06's gap. We have no test on trivalent europium, whose empty 4f level may set the gap, and in our tests on three chalcogenides of divalent europium, whose gaps start from 4f levels, HSE06 was 1 to 1.5 eV narrower than the measured gap.", "The remaining notes are on the crystal's structure and ground state.", "r²SCAN puts Eu's filled 4f levels too high, which narrows the gap of a compound of divalent Eu or closes it, and its volume can be 5% too small. It also binds trivalent Eu too weakly, by about 0.6 eV for each Eu atom beyond its usual error, in our test against measurement.", "Beside the open 4f shell of trivalent Ce, Eu or Yb, the gap in r²SCAN usually opens at the 4f levels, and was 4 to 8 times too narrow in our tests on five oxides.", "r²SCAN can choose the wrong magnetic order, or give one to a crystal that really has none."], "caution": "The crystal's structure or ground state is in some doubt; see the notes after the results.", "structure": {"cell": {"a": 6.982, "b": 6.979, "c": 9.936, "alpha": 94.41, "beta": 98.78, "gamma": 110.88}, "sites": [["K", "2i", 0.3325, 0.6917, 0.0348], ["K", "2i", 0.4609, 0.7425, 0.3984], ["Eu", "2i", 0.0216, 0.7724, 0.5997], ["U", "1a", 0, 0, 0], ["Ge", "2i", 0.1245, 0.33, 0.7353], ["Ge", "2i", 0.4645, 0.2605, 0.2639], ["O", "2i", 0.0237, 0.5657, 0.3699], ["O", "2i", 0.0425, 0.2773, 0.8908], ["O", "2i", 0.0697, 0.8604, 0.8585], ["O", "2i", 0.1187, 0.1267, 0.6201], ["O", "2i", 0.3106, 0.3148, 0.3697], ["O", "2i", 0.3314, 0.1096, 0.1032], ["O", "2i", 0.3731, 0.8465, 0.649], ["O", "2i", 0.3928, 0.498, 0.7931]], "relaxed_in": "r²SCAN", "starting_structure": "a measured one from the Crystallography Open Database"}, "values": {"refractive_index_at_long_wavelengths": 1.68, "electronic_permittivity": 2.81, "refractive_index_at_589_nm": 1.7, "refractive_index_at_589_nm_by_polarisation": {"at 42° from b": 1.68, "at 34° from c": 1.69, "at 29° from a": 1.72}, "birefringence_at_long_wavelengths": 0.04, "birefringence_at_589_nm": 0.041, "abbe_number": 45, "onset_of_direct_absorption_at_1_per_μm_eV": 3.88, "onset_above_band_gap_eV": 0.29, "onset_of_direct_absorption_at_10_per_μm_eV": 6.55, "direct_absorption_at_589_nm_per_μm": 0, "efficiency_of_an_ideal_solar_cell_0.5_μm_thick_by_direct_absorption_percent": 0.4}, "ground_state": {"method": "r²SCAN", "program": "dft", "energy_above_hull_meV_per_atom": 0, "magnetic_order": "ferromagnetic", "kind_of_order_is_decided_in_this_method": false}, "notes_on_the_results": {"notes": ["Every transition is moved up by 2.91 eV, which makes the least direct gap 3.61 eV, as in HSE06. That is also its band gap, to within 0.02 eV.", "The transition across r²SCAN's least direct gap, at Γ, is forbidden or nearly so: its Kane energy 2|p|²/m is under 0.01 eV. No transition at that point up to 3.0 eV higher has a mean Kane energy of 1 eV.", "Some polarisation reaches 1 per μm at 3.62 eV, and at 4.69 eV all of them do, a spread of 1.06 eV. The first polarisation lies at 9° from b and the last at 33° from c, 68° apart. In between, the strongest absorption falls back to 0.23 per μm, at 3.81 eV.", "Up to 11 eV, the mean ε₂, smoothed, has peaks of 0.47 at 4.8 eV and 0.99 at 6.8 eV.", "The shift exceeds the gap that it corrects, so the strength of the absorption near the edge is uncertain. Where that absorption is strong, the index is uncertain too, even at long wavelengths. In a magnet one shift for all transitions is crude, and those within an ion's own shell, which colour many such crystals, are missing. With uranium, spin–orbit coupling could lower the edge by anything from almost nothing to about 1.2 eV, depending on which states form it. If p, d or f levels of uranium form a band edge, spin–orbit coupling mixes them, which can brighten a weak or forbidden transition, though not one that parity forbids, and can shrink the spread between polarisations. r²SCAN misplaces the f levels of Eu and uranium, so the transitions from or to them are unreliable.", "The remaining notes are on the crystal's structure and ground state.", "Its Eu has a moment of about 6 μB, which marks it as trivalent, or nearly so. The real trivalent ion has no moment in its ground state, since its orbital moment, which is left out here, cancels its spin. r²SCAN also puts its one empty majority-spin 4f level at or just above the Fermi level, which closes any real gap or makes it far too narrow.", "The magnetic order is undecided, since the lowest states are too close to rank with confidence."]}, "run_times": {"this_property": ["HSE06 single point with band energies (27 atoms, 18 k-points, bands at 9 k-points, spin-polarised): 32 min on 16 vCPUs (AMD EPYC).", "r²SCAN single point with independent-particle optics (27 atoms, 112 k-points, 126 empty bands, spin-polarised): 36 min on 16 vCPUs (AMD EPYC).", "r²SCAN single point with independent-particle optics (27 atoms, 112 k-points, 1 k-point for the optics, 72 empty bands, spin-polarised): 6.7 min on 32 vCPUs (AMD EPYC).", "r²SCAN single point with independent-particle optics, with its SCF unconverged (27 atoms, 112 k-points, 1 k-point for the optics, 72 empty bands, spin-polarised): 8.8 min on 16 vCPUs (AMD EPYC).", "Together these used 24 vCPU-hours."]}}